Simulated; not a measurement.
{"formula": "Co3Zn4", "space_group": "I4/mmm", "property": "plasma frequency and Fermi velocity", "method": {"name": "r²SCAN", "program": "The DFT code and BoltzTraP2 26.3.1", "known_error": "In our tests on 28 metals, its plasma frequencies missed the measured ones by 13% in the median and were mostly too high, most of all in the magnets Fe and FeSn, at 1.7 and 2.6 times the measured."}, "notes": ["BoltzTraP2 interpolated the bands from 1419 irreducible k-points. The sums over the Fermi surface are at 300 K, without spin–orbit coupling. The plasma frequency is Drude's, unscreened. All electrons are taken to have one mean free path λ, which isn't calculated. Correlations that make electrons heavier are left out.", "These are the figures of the magnetic order that is given, and can change much with that order.", "The remaining notes are on the crystal's structure and ground state.", "r²SCAN puts the magnetic metals Cr, Fe and Co too low in energy beside many of their compounds, so one that has been made can seem unstable, most of all where that element is among its competing phases.", "r²SCAN can give a metal moments that are too large, or that the real one lacks, and can choose the wrong order."], "structure": {"cell": {"a": 2.682, "c": 24.156}, "sites": [["Co", "2a", 0, 0, 0], ["Co", "4e", 0, 0, 0.2792], ["Zn", "4e", 0, 0, 0.1502], ["Zn", "4e", 0, 0, 0.429]], "relaxed_in": "r²SCAN", "starting_structure": "a calculated one from the Alexandria database"}, "values": {"plasma_frequency_eV": 6.39, "rms_fermi_velocity_1e5_m_per_s": 7.15, "resistivity_times_mean_free_path_1e-16_ohm_m2": 10.8, "lowest_plasma_frequency_eV": 5.94, "highest_plasma_frequency_eV": 6.6, "resistivity_times_mean_free_path_along_best_axis_1e-16_ohm_m2": 9.37, "resistivity_times_mean_free_path_along_worst_axis_1e-16_ohm_m2": 15.9, "spin_polarisation_of_current_percent": 72}, "ground_state": {"method": "r²SCAN", "program": "dft", "energy_above_hull_meV_per_atom": 70, "magnetic_order": "ferromagnetic"}, "notes_on_the_results": {"notes": ["The plasma frequency is 6.60 eV in the ab plane and 5.94 along c, with a root mean square of 6.39.", "The resistivity times λ is 9.37 × 10⁻¹⁶ Ω m² in the ab plane and 15.9 along c, with a harmonic mean of 10.8.", "The mean plasma frequency is 5.92 eV for the majority spin and 2.39 eV for the minority spin, which add in squares. In these sums the two spins have 0.14 and 0.24 states per eV and atom, with root-mean-square velocities of 11.1 and 3.34 × 10⁵ m/s. With one relaxation time, the current's spin polarisation is 72%, in favour of the majority spin."]}, "run_times": {"this_property": ["r²SCAN single point with band energies, 8 runs (7 atoms, 968 k-points, spin-polarised): from 13 s (bands at 108 k-points) to 27 s (bands at 709 k-points) on 16 vCPUs (AMD EPYC), summing to 2.7 min.", "BoltzTraP2, band interpolation and Boltzmann transport, 4 runs (7 atoms): from 51 s (17 bands, 108 irreducible k-points) to 72 s (17 bands, 1,419 irreducible k-points) on 4 vCPUs (AMD EPYC), summing to 3.8 min.", "Together these used 59 vCPU-minutes."]}}